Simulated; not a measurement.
{"formula": "Ba2Si3O8", "space_group": "P2_1", "property": "Seebeck coefficient against doping and temperature", "of": {"carriers": "electrons"}, "method": {"name": "Boltzmann equation at a constant relaxation time, on HSE06's bands with spin–orbit coupling, as our own script fitted them to its levels and r²SCAN's", "program": "The DFT code and BoltzTraP2 26.3.1", "known_error": "In our only tests with gaps over 1 eV in r²SCAN, on three oxides and TiCoSb, whose gaps reach 2.2 eV, it fell short of all 14 measured coefficients, typically by a third. Our checks add no k-points between the lines that a note describes, so a value can occasionally be off by several times what they show, above all where many bands cross near an edge, as in a supercell."}, "notes": ["Each mass is that of one parabolic band with as many electrons and the same conductivity or Seebeck coefficient.", "The values without an axis are for grains of all orientations side by side. In so low a symmetry the axes are the conductivity's principal ones, which are found anew at each doping and temperature.", "While one sign of carrier conducts, the coefficient depends on how the relaxation time changes with energy, and not on its length. The second set of values has scattering in proportion to the density of states, which in doped crystals missed measurements by more, nearly always falling short, and sometimes had the wrong sign.", "The highest power factor is sought among the dopings of 10¹⁷ to 10²¹ per cm³ that give the coefficient the carriers' own sign, and leave the Fermi level within 0.5 eV of the gap.", "Doping only moves the Fermi level in the static crystal's bands, which is crude at 10²¹ per cm³. Phonon drag and polarons are left out, and whether the crystal can be so doped or so heated isn't calculated.", "The remaining notes are on the crystal's structure and ground state.", "The gap in r²SCAN is typically 20 to 30% too narrow, by our tests."], "caution": "Some of these results are doubtful; see the notes after them.", "structure": {"cell": {"a": 12.47, "b": 4.693, "c": 13.992, "beta": 93.49}, "sites": [["Ba", "2a", 0.0819, 0, 0.1107], ["Ba", "2a", 0.083, 0.9547, 0.6112], ["Ba", "2a", 0.356, 0.4678, 0.5308], ["Ba", "2a", 0.3568, 0.4554, 0.0329], ["Si", "2a", 0.1498, 0.0221, 0.3886], ["Si", "2a", 0.1506, 0.9311, 0.8884], ["Si", "2a", 0.2236, 0.4323, 0.7752], ["Si", "2a", 0.224, 0.5289, 0.2758], ["Si", "2a", 0.4715, 0.5256, 0.812], ["Si", "2a", 0.475, 0.5268, 0.3123], ["O", "2a", 0.0293, 0.9531, 0.4153], ["O", "2a", 0.0309, 0.0097, 0.9152], ["O", "2a", 0.1409, 0.6031, 0.8424], ["O", "2a", 0.1469, 0.356, 0.3475], ["O", "2a", 0.184, 0.8576, 0.2898], ["O", "2a", 0.1898, 0.1003, 0.7923], ["O", "2a", 0.213, 0.4494, 0.1659], ["O", "2a", 0.2135, 0.499, 0.6644], ["O", "2a", 0.2352, 0.9539, 0.9787], ["O", "2a", 0.2347, 0.9815, 0.4778], ["O", "2a", 0.3428, 0.49, 0.8272], ["O", "2a", 0.3457, 0.4971, 0.3253], ["O", "2a", 0.4649, 0.9468, 0.5886], ["O", "2a", 0.4657, 0.9443, 0.0901], ["O", "2a", 0.4962, 0.8587, 0.7855], ["O", "2a", 0.4986, 0.3592, 0.7136]], "relaxed_in": "r²SCAN", "starting_structure": "a calculated one from the Materials Project"}, "values": {"net_doping_per_cm3": [1e+18, 1e+19, 1e+20, 1e+21], "seebeck_coefficient_microvolt_per_K": {"300 K": [-394, -204, -66, null], "600 K": [-484, -289, -117, null], "900 K": [-535, -338, -154, null]}, "seebeck_coefficient_with_scattering_by_density_of_states_microvolt_per_K": {"300 K": [-349, -163, -43, null], "600 K": [-437, -243, -83, null], "900 K": [-487, -291, -114, null]}, "seebeck_coefficient_by_axis_microvolt_per_K": {"best conducting": {"300 K": [-393, -204, -66, null], "600 K": [-484, -289, -117, null], "900 K": [-536, -339, -155, null]}, "second": {"300 K": [-394, -204, -67, null], "600 K": [-485, -290, -117, null], "900 K": [-533, -336, -149, null]}, "third": {"300 K": [-394, -203, -64, null], "600 K": [-483, -288, -117, null], "900 K": [-536, -340, -157, null]}}, "conductivity_over_relaxation_time_1e18_per_ohm_m_s": {"300 K": [0.06, 0.6, 5.7, null], "600 K": [0.058, 0.58, 5.6, null], "900 K": [0.056, 0.56, 5.4, null]}, "conductivity_over_relaxation_time_by_axis_1e18_per_ohm_m_s": {"best conducting": {"300 K": [0.066, 0.66, 6.2, null], "600 K": [0.064, 0.64, 6.2, null], "900 K": [0.062, 0.62, 6.0, null]}, "second": {"300 K": [0.059, 0.59, 5.6, null], "600 K": [0.057, 0.57, 5.6, null], "900 K": [0.055, 0.55, 5.3, null]}, "third": {"300 K": [0.056, 0.55, 5.2, null], "600 K": [0.054, 0.53, 5.1, null], "900 K": [0.052, 0.52, 5.0, null]}}, "fermi_level_above_the_conduction_band_bottom_eV": {"300 K": [-0.05, 0.02, 0.16, null], "600 K": [-0.16, -0.04, 0.15, null], "900 K": [-0.29, -0.11, 0.12, null]}, "conductivity_mass_in_electron_masses": {"300 K": [0.47, 0.47, 0.5, null], "600 K": [0.48, 0.49, 0.5, null], "900 K": [0.5, 0.5, 0.52, null]}, "seebeck_mass_in_electron_masses": {"300 K": [0.46, 0.46, 0.48, null], "600 K": [0.47, 0.47, 0.47, null], "900 K": [0.46, 0.46, 0.45, null]}, "highest_power_factor_over_relaxation_time_1e10_W_per_m_K2_s": {"300 K": 2.8, "600 K": 7.8, "900 K": 13}, "doping_at_that_power_factor_per_cm3": {"300 K": 3e+19, "600 K": 8e+19, "900 K": 1e+20}, "seebeck_coefficient_at_that_power_factor_microvolt_per_K": {"300 K": -132, "600 K": -134, "900 K": -154}, "gap_of_these_bands_eV": 6.28}, "ground_state": {"method": "r²SCAN", "program": "dft", "energy_above_hull_meV_per_atom": 0, "magnetic_order": "none"}, "notes_on_the_results": {"notes": ["The bands are r²SCAN's, corrected by a fit to HSE06's own levels at 34 k-points. Near the edges the fit misses a point that is left out of it by about 4 meV, on average.", "The bands have a gap of 6.28 eV, against a gap of 5.20 eV in r²SCAN with spin–orbit coupling.", "The sums count the calculated bands' states within 1.2 eV of the band edges, with BoltzTraP2's limit on the Fermi function's argument (fd._FD_XMAX) set to 60. For the second set, our script finds the mean squared velocity at each energy in bins of 0.005 meV, on up to eight randomly shifted k-meshes.", "BoltzTraP2 interpolated the bands from 419 k-points that symmetry leaves distinct, and misses further points near the edges by about 1 meV. The crystal's lattice planes lie up to 14.0 Å apart, so each k-point near a band edge was put on a line of 16 across the zone, at right angles to those planes. As a check, the sums were repeated with lines of half as many, and with a Fourier series that is smoother from one line to the next, each time with other random shifts. That changes the given tables of Seebeck coefficients and conductivities by 2% or less, with a coefficient's size taken as at least 86 μV/K and at most 500.", "A null Seebeck coefficient at one doping is where the Fermi level would lie over 0.5 eV beyond the gap, which wasn't calculated."]}, "run_times": {"this_property": ["r²SCAN+SOC single point with band energies, 5 runs (52 atoms, 12 k-points): from 57 s (bands at 4 k-points) to 4.1 min (bands at 47 k-points) on 16 vCPUs (AMD EPYC), summing to 12 min.", "Gaussian-process model of a hybrid's correction to the bands, 3 runs: 1 to 2 s each on 4 vCPUs, summing to 5 s.", "HSE06+SOC single point with band energies, 5 runs (52 atoms, 6 k-points, bands at 6 k-points, light settings): 7.7 to 13 min each on 32 vCPUs (Intel Xeon), summing to 48 min.", "r²SCAN+SOC single point with band energies, 7 runs (52 atoms, 12 k-points): from 3.6 min (bands at 47 k-points) to 14 min (bands at 48 k-points) on 16 vCPUs (Intel Xeon), summing to 59 min.", "BoltzTraP2, band interpolation and Boltzmann transport, 3 runs (52 atoms, 66 bands): from 33 s (213 irreducible k-points) to 62 s (419 irreducible k-points) on 4 vCPUs (AMD EPYC), summing to 2.6 min.", "Together these used 45 vCPU-hours."]}}